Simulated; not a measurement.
{"formula": "CrBr3", "space_group": "R-3", "property": "relaxed structure and ground state", "method": {"name": "r²SCAN", "program": "dft", "in_general": "The crystal is relaxed with density functional theory in a plane-wave PAW code, using r²SCAN, a meta-GGA functional, with spin. DFT starts from a learned potential's guess (PET-MAD or PET-OMat) where that lies near the starting structure, and from the starting structure too where the guess goes far. A few collinear magnetic orders are tried wherever a moment survives, and the relaxation keeps the starting symmetry unless such an order lowers it. All this is at 0 K, for perfectly ordered crystals, without zero-point energy, spin–orbit coupling, a Hubbard U or long-range dispersion forces.", "caveats": ["It is sometimes given in P3, a subgroup of this structure's R-3."]}, "values": {"volume_Å3_per_atom": 28.21, "density_g_per_cm3": 4.29, "formation_energy_eV_per_atom": -1.09, "cohesive_energy_eV_per_atom": 2.96, "band_gap_eV": 2.06, "least_direct_gap_eV": 2.11, "magnetic_order": "ferromagnetic", "net_spin_moment_μB_per_formula_unit": 3.0, "largest_atomic_spin_moment_μB": 2.86}, "structure": {"cell": {"a": 6.387, "c": 19.162}, "sites": [["Cr", "6c", 0, 0, 0.1666], ["Br", "18f", -0.0222, 0.3116, 0.0918]], "relaxed_in": "r²SCAN", "starting_structure": "a measured one from the Crystallography Open Database", "before_relaxation": {"space_group": "R-3", "cell": {"a": 6.26, "c": 18.2}, "sites": [["Cr", "6c", 0, 0, 0.1667], ["Br", "18f", 0, 0.3333, 0.0887]]}}, "measured": ["Measured at an unlisted temperature: a = 6.260 Å and c = 18.200 Å (Kongelige Norske Videnskapers Selskab, Forhandlinger 5, 42, 1932; COD 1010151). Cells that old were often given in kX units, and so may be 0.2% too short. The relaxed volume is 9.6% larger. In the measured cell, the relaxed fractional coordinates put every atom within 0.15 Å of its measured place."], "notes_on_the_results": {"notes": ["Relaxed CrBr₃: space group R-3, 8 atoms in the primitive cell, 28.21 Å³ per atom, 4.29 g/cm³", "Neighbours: Cr has 6 Br at 2.51 Å [CrBr₆ octahedron, angles 86 to 93°]. Br has 2 Cr at 2.51 Å (94° apart). The shortest Cr–Cr distance is 3.69 Å.", "The strongest bonds, judged by their lengths, form layers, and the shortest contact between those is Br–Br at 4.08 Å.", "DFT ends in this structure both from the starting structure and from a learned potential's guess.", "Formation energy: −1.090 eV per atom, from antiferromagnetic bcc Cr (space group Im-3m) and solid Br₂ (space group Cmce).", "Magnetism: ferromagnetic, with a net moment of 3.00 μB per formula unit (μ₀M = 0.310 T). The moments within atomic spheres, whose radii are about 0.4 of each atom's shortest bond and so grow with it, are Cr 2.86, Br −0.04 μB.", "This is the lowest state found from ten collinear starts. On the structure relaxed from parallel spins, rougher runs with fewer k-points give the states these energies in meV per Cr, by the share of Cr–Cr pairs that are opposed: parallel, 0; none at 3.69 Å, 1/7 at 6.39 Å and 3/4 at 7.38 Å, +0.7; 1/3 at 3.69 Å, 4/7 at 6.39 Å and 7/12 at 7.38 Å, +7.0; 1/3 at 3.69 Å, 5/7 at 6.39 Å and 2/3 at 7.38 Å, +7.1; all at 3.69 Å, 1/7 at 6.39 Å and half at 7.38 Å, +16.3. With the full k-points, and relaxed only where that promised a gain, the best other state lies 0.7 meV per Cr higher. The list leaves out further states, from +7.1 up.", "Band gap (r²SCAN): 2.06 eV, indirect, from the zone-boundary point k = (0.5, 0, 0.5) to a point near k = (0.19, 0.35, 1.02). Both edges belong to the majority spin. The least direct gap within one spin is 2.11 eV, at a point near k = (0.29, 0.19, 1.07). Here k is in the reciprocal axes of the conventional cell."]}, "run_times": {"this_calculation": ["r²SCAN single point, 12 runs: from 4 s (8 atoms, 25 k-points, light settings) to 10 s (16 atoms, 16 k-points, spin-polarised, light settings) on 4 vCPUs (AMD EPYC), summing to 82 s.", "r²SCAN single point (32 atoms, 8 k-points, spin-polarised, light settings): 6 s on 16 vCPUs (AMD EPYC).", "r²SCAN relaxation, 4 runs (spin-polarised): from 4 s (8 atoms, 50 k-points, 7 steps) to 9 s (16 atoms, 98 k-points, 2 steps) on 16 vCPUs, summing to 22 s.", "r²SCAN relaxation (8 atoms, 50 k-points, spin-polarised, 5 steps): 11 s on 4 vCPUs (AMD EPYC).", "r²SCAN single point with band energies, 3 runs (8 atoms, 196 k-points, spin-polarised): from 6 s (bands at 56 k-points) to 18 s (bands at 66 k-points) on 16 vCPUs (AMD EPYC), summing to 32 s.", "Together these used 22 vCPU-minutes."]}}